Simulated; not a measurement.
{"series": "Knocking atoms off bare amorphous InGaZnO₄, then modified (added HCl: 9 in the cell, or 7.7 per nm²), along the normal", "what_changes": "the kicked atoms", "about": "These values are gathered from the members' own records, and the series may have further members that aren't given here. A pair of members is compared in the methods that have both. The methods disagree on it if two put it in opposite orders, each by more than any stated margin, and it's otherwise too close to tell if one is within that margin. Signs are counted likewise. A percentage is null where the mean size is within the margin. Agreement between methods doesn't show that they're right.", "quantities": [{"quantity": "the least kick that takes it off, in eV", "methods_and_checks": ["Molecular dynamics in r²SCAN in VASP, on few k-points, with each threshold found to within 3%. Where surfaces are compared, each has one site, chosen for its few bonds to the host, and beside a foreign atom if any is. It needn't be the easiest site. A group's atoms all get the same velocity, and the threshold for a recoil of just one of them could be quite different. A sample was searched again in other functionals. Three thresholds in r²SCAN were checked against electron-beam damage. A threshold's largest part is the energy to free an atom, which was checked by 24 elements' cohesive energies, without zero-point or spin–orbit terms. In r²SCAN those are a mean of 0.36 eV (6%) off, and the differences between elements 0.51 eV (25%), of which 94% have the right sign. The three thresholds meet the marks that were set beforehand, and those differences miss theirs, of 20%. Neither check has a surface of this sort, so it's unchecked."], "members": [{"member": "Ga from atom 91, with 5 bonds to Cl and O", "note": "The search was stopped unfinished, for want of computing time. A kick of 14.5 eV took the Ga off, as GaCl. The threshold may be much lower. It probably has to squeeze past another atom. Its own record lists doubts."}, {"member": "GaCl from atom 91, with 5 bonds to Cl, O and Zn", "note": "GaCl₂(OH) leaves. Its own record lists doubts.", "r²SCAN": 12.2}, {"member": "ZnCl from atom 83, with 4 bonds to Cl, O and Zn", "note": "ZnCl₂ leaves. Its own record lists doubts.", "r²SCAN": 5.07}]}, {"quantity": "the frozen removal energy, in eV", "methods_and_checks": ["In VASP, on few k-points. The energy to take the kicked atoms far away with every atom frozen, theirs and the slab's, as single points on the r²SCAN structure. The slab and the free atoms are each neutral, and each the lowest that a few starting spins led to. The other methods start from r²SCAN's electronic states, and only rVV10 has long-range dispersion. Nothing relaxes, so it's more than a desorption energy. It can't be measured."], "members": [{"member": "Ga from atom 91, with 5 bonds to Cl and O", "note": "Its own record lists doubts.", "r²SCAN": 12.43, "r²SCAN+rVV10": 12.66, "PBEsol": 12.37, "RPBE": 10.6, "HSE06": 12.75}, {"member": "GaCl from atom 91, with 5 bonds to Cl, O and Zn", "note": "Its own record lists doubts.", "r²SCAN": 8.74, "r²SCAN+rVV10": 9.14, "PBEsol": 8.61, "RPBE": 6.67, "HSE06": 8.76}, {"member": "ZnCl from atom 83, with 4 bonds to Cl, O and Zn", "note": "Its own record lists doubts.", "r²SCAN": 7.15, "r²SCAN+rVV10": 7.4, "PBEsol": 6.93, "RPBE": 5.51, "HSE06": 7.17}], "agreement": {"margin": 0.1, "all methods": {"on_each_member's_sign": {"agree": 3, "disagree": 0}, "on_each_pair's_order": {"agree": 3, "disagree": 0}}, "r²SCAN+rVV10 against r²SCAN": {"on_each_member's_sign": {"agree": 3, "disagree": 0}, "on_each_pair's_order": {"agree": 3, "disagree": 0}, "mean_difference": 0.293, "mean_absolute_difference_as_percent_of_the_mean_size": 3.1, "mean_absolute_difference_in_changes_between_members_as_percent_of_their_mean_size": 3.2}, "PBEsol against r²SCAN": {"on_each_member's_sign": {"agree": 3, "disagree": 0}, "on_each_pair's_order": {"agree": 3, "disagree": 0}, "mean_difference": -0.137, "mean_absolute_difference_as_percent_of_the_mean_size": 1.4, "mean_absolute_difference_in_changes_between_members_as_percent_of_their_mean_size": 3.0}, "RPBE against r²SCAN": {"on_each_member's_sign": {"agree": 3, "disagree": 0}, "on_each_pair's_order": {"agree": 3, "disagree": 0}, "mean_difference": -1.85, "mean_absolute_difference_as_percent_of_the_mean_size": 19.6, "mean_absolute_difference_in_changes_between_members_as_percent_of_their_mean_size": 8.1}, "HSE06 against r²SCAN": {"on_each_member's_sign": {"agree": 3, "disagree": 0}, "on_each_pair's_order": {"agree": 3, "disagree": 0}, "mean_difference": 0.12, "mean_absolute_difference_as_percent_of_the_mean_size": 1.3, "mean_absolute_difference_in_changes_between_members_as_percent_of_their_mean_size": 5.7}}}]}